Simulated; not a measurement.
{"formula": "Zr3Cu4Zn4", "space_group": "Immm", "property": "plasma frequency and Fermi velocity", "method": {"name": "r²SCAN", "program": "The DFT code and BoltzTraP2 26.3.1", "known_error": "In our tests on 28 metals, its plasma frequencies missed the measured ones by 13% in the median and were mostly too high, most of all in the magnets Fe and FeSn, at 1.7 and 2.6 times the measured."}, "notes": ["BoltzTraP2 interpolated the bands from 605 irreducible k-points. The sums over the Fermi surface are at 300 K, without spin–orbit coupling. The plasma frequency is Drude's, unscreened. All electrons are taken to have one mean free path λ, which isn't calculated. Correlations that make electrons heavier are left out."], "values": {"plasma_frequency_eV": 4.25, "rms_fermi_velocity_1e5_m_per_s": 4.33, "resistivity_times_mean_free_path_1e-16_ohm_m2": 13.1, "lowest_plasma_frequency_eV": 2.37, "highest_plasma_frequency_eV": 6.05, "resistivity_times_mean_free_path_along_best_axis_1e-16_ohm_m2": 6.91, "resistivity_times_mean_free_path_along_worst_axis_1e-16_ohm_m2": 34.5}, "structure": {"cell": {"a": 2.966, "b": 4.267, "c": 26.798}, "sites": [["Zr", "2a", 0, 0, 0], ["Zr", "4j", 0.5, 0, 0.3597], ["Cu", "4i", 0, 0, 0.4537], ["Cu", "4j", 0.5, 0, 0.1855], ["Zn", "4i", 0, 0, 0.2628], ["Zn", "4j", 0.5, 0, 0.0933]], "relaxed_in": "r²SCAN", "starting_structure": "a calculated one from the Alexandria database"}, "ground_state": {"method": "r²SCAN", "program": "dft", "energy_above_hull_meV_per_atom": 81, "magnetic_order": "none"}, "notes_on_the_results": {"notes": ["The plasma frequency is 6.05 eV along a, 3.45 along b and 2.37 along c, with a root mean square of 4.25. On their own k-mesh, these sums have 0.57 states per eV and atom at the Fermi level.", "The resistivity times λ is 6.91 × 10⁻¹⁶ Ω m² along a, 18.1 along b and 34.5 along c, with a harmonic mean of 13.1."]}, "run_times": {"this_property": ["r²SCAN single point with band energies, 5 runs (11 atoms, 320 k-points): from 11 s (bands at 107 k-points) to 28 s (bands at 320 k-points) on 16 vCPUs (AMD EPYC), summing to 95 s.", "BoltzTraP2, band interpolation and Boltzmann transport, 3 runs (11 atoms, 10 bands): from 4 s (107 irreducible k-points) to 6 s (605 irreducible k-points) on 4 vCPUs (AMD EPYC), summing to 14 s.", "Together these used 26 vCPU-minutes."]}}